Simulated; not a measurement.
{"formula": "V9Au2Al", "space_group": "Pmmm", "property": "orbital make-up of the electronic states", "method": {"name": "r²SCAN, with Löwdin's projections of the states", "program": "our DFT code", "known_error": "In our tests on 61 crystals, our DFT code and VASP agreed within 0.05 eV on a centre and 1 point on a share nine times in ten, but another choice of orbitals often changes a share by 10 to 60% of itself, and typically moves a centre by 0.1 eV, or by 0.3 for an early metal's d and 0.7 for a metal's p."}, "notes": ["Our DFT code projects the states on free atoms' orbitals, made orthogonal by Löwdin's method, and our own script averages over energy, so counts and shares are approximate.", "A shell's centre is the mean energy of the middle 80% of its filled states, over all its element's atoms, and its marks are the means around their 10% and 90% points. Its count includes its share of the bonds, so a formally empty shell has one too.", "Energies are from the Fermi level, and states are counted down to −12 eV, or −17 for V 3d and Al 3p. A shell may have gaps between its marks, so its centre is a mean and needn't be a level. Weight in a distant band can pull a mark far out, and the centre too.", "Densities of states are of both spins, and are converged to about 5%, except beside narrow peaks and in dips. Those at the Fermi level are averaged over about 0.1 eV, so beside a steep edge they take in its tail.", "The rest of the states lies in shells that aren't named, such as most elements' outer s, or in no orbital, as between the atoms. Most metals' empty p shells aren't projected on, so their neighbours' counts and shares take in part of that weight.", "These states are calculated without spin–orbit coupling, which would split Au 5d.", "The remaining notes are on the crystal's structure and ground state.", "r²SCAN can give a metal moments that are too large, or that the real one lacks, and can choose the wrong order."], "caution": "The crystal's structure or ground state is in some doubt; see the notes after the results.", "values": {"filled_shells": {"V 3d": {"electrons_per_atom": 4.0, "centre_eV": -1.49, "lower_mark_eV": -4.0, "upper_mark_eV": -0.4}, "Au 5d": {"electrons_per_atom": 9.4, "centre_eV": -5.98, "lower_mark_eV": -6.4, "upper_mark_eV": -4.7}, "Al 3p": {"electrons_per_atom": 2.7, "centre_eV": -2.76, "lower_mark_eV": -4.8, "upper_mark_eV": -1.0}}, "states_at_the_fermi_level_per_eV_per_atom": 0.99, "mean_states_per_eV_per_atom_in_ranges_from_the_fermi_level": {"−1.5 to 0 eV": 1.25, "−0.3 to 0 eV": 1.02, "0 to 0.3 eV": 1.01, "0 to 1.5 eV": 0.89}, "shares_at_the_fermi_level_percent": {"V 3d": 85, "Au 5d": 3, "Al 3p": 2, "the rest": 10}, "states_at_the_fermi_level_per_eV_per_atom_of_its_element": {"V 3d": 1.12, "Au 5d": 0.18, "Al 3p": 0.22}}, "structure": {"cell": {"a": 4.864, "b": 4.862, "c": 14.577}, "sites": [["V", "2i", 0.2509, 0, 0], ["V", "2n", 0, 0.2511, 0.5], ["V", "2t", 0.5, 0.5, 0.0823], ["V", "2t", 0.5, 0.5, 0.25], ["V", "2t", 0.5, 0.5, 0.4169], ["V", "4u", 0, 0.2508, 0.1699], ["V", "4w", 0.2455, 0, 0.3339], ["Au", "1d", 0.5, 0, 0.5], ["Au", "1e", 0, 0.5, 0], ["Au", "2s", 0.5, 0, 0.1669], ["Al", "2r", 0, 0.5, 0.3343]], "relaxed_in": "r²SCAN", "starting_structure": "a calculated one from the Materials Project"}, "ground_state": {"method": "r²SCAN", "program": "our DFT code", "energy_above_hull_meV_per_atom": 21, "magnetic_order": "ferrimagnetic", "kind_of_order_is_decided_in_this_method": false}, "notes_on_the_results": {"notes": ["Within 1.5 eV of the Fermi level the density of states, per eV and atom and averaged over about 0.1 eV, is highest (1.90) at the lower end of that range. Within 1.5 eV of the Fermi level it is lowest (0.70) at +0.80 eV.", "The remaining notes are on the crystal's structure and ground state.", "In its magnetic order, a distortion strains the crystal by up to 0.5% and shifts atoms by up to 0.06 Å, which is averaged out in the structure that is given."]}, "run_times": {"this_property": ["Our DFT code, r²SCAN single point with density of states (24 atoms, 147 k-points, 980-point k-mesh for the density of states, spin-polarised): 13 min on 16 vCPUs (AMD EPYC)."]}}